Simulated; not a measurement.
{"formula": "V2RuIr", "space_group": "Amm2", "property": "Mössbauer parameters", "of": {"nucleus": "99Ru"}, "method": {"name": "r²SCAN", "program": "dft", "known_error": "In our tests its isomer shifts missed 11 measured ones by 0.06 mm/s on average, of a range of 1.9."}, "notes": ["The parameters are for atoms at rest. Velocities are for the γ ray of 89.4 keV. The coupling is eQVzz, for the excited level's tabulated quadrupole moment Q of +231 mb (Stone, IAEA, INDC(NDS)-0833, 2021).", "The hyperfine field rests on the calculated magnetic order, leaves out its orbital and dipolar parts, which can be as large, and isn't given as a value. In our tests on two oxides, with parallel spins, it was 0.9 and 2.9 times the measured one.", "The isomer shift is against Ru metal, from the density at the nucleus by a straight line that is fitted to the measured shifts of 11 sites. Four of those are complex ions, which we calculated in salts of our own choice. We haven't compared this nucleus's calculated couplings with measured ones.", "Spin–orbit coupling is left out, which can move the gradients at and beside Ir. In our tests it moved some heavy elements' by next to nothing, and Bi's in Bi₂Se₃ by over half.", "The gradients are those of the magnetic state, whose order, uneven filling of the orbitals or slight distortion can give a site a gradient or an asymmetry that the structure's symmetry forbids.", "The remaining notes are on the crystal's structure and ground state.", "r²SCAN can give a metal moments that are too large, or that the real one lacks, and can choose the wrong order."], "structure": {"cell": {"a": 4.093, "b": 6.736, "c": 7.882}, "sites": [["V", "2a", 0, 0, 0], ["V", "2a", 0, 0, 0.4391], ["V", "2b", 0.5, 0, 0.1908], ["V", "2b", 0.5, 0, 0.7548], ["Ru", "4d", 0, 0.2221, 0.722], ["Ir", "4e", 0.5, 0.2189, 0.4732]], "relaxed_in": "r²SCAN", "starting_structure": "a calculated one from the Open Quantum Materials Database"}, "values": {"sites": {"Ru": {"isomer_shift_mm_per_s": 0.02, "quadrupole_coupling_mm_per_s": -0.17, "Vzz_1e21_V_per_m2": -2.22, "asymmetry": 0.59, "Vzz_axis": "towards a neighbouring V", "contact_hyperfine_field_T": null}}}, "ground_state": {"method": "r²SCAN", "program": "dft", "energy_above_hull_meV_per_atom": 18, "magnetic_order": "antiferromagnetic"}, "notes_on_the_results": {"notes": ["At Ru the calculation gives a contact hyperfine field of size 1.3 T.", "By Löwdin's projections, Ru's d orbitals hold 7.37 electrons, and dxy + dx²−y² − (dxz + dyz)/2 − dz² is −0.09, with z along the axis of Vzz. These counts move charge from anions to cations, so they compare only between sites with like neighbours, and to about 0.03 electron. A positive imbalance makes Vzz more positive, but uneven p orbitals, which aren't counted, often outweigh it."]}, "run_times": {"this_property": ["r²SCAN single point with electric field gradients, 2 runs (16 atoms, spin-polarised): 2.1 min (384 k-points) and 3.3 min (864 k-points) on 16 vCPUs (AMD EPYC).", "r²SCAN single point (16 atoms, 384 k-points, spin-polarised): 2.0 min on 16 vCPUs (AMD EPYC).", "Together these used 2.0 vCPU-hours."]}}